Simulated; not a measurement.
{"formula": "Sr8Fe2Ru2O13", "space_group": "C2/m", "property": "relaxed structure and formation energy", "method": {"name": "r²SCAN+U (U = 2.5 eV on Fe)", "program": "dft", "known_error": "On oxides and halides with a U in our tests, it missed measured formation enthalpies by 0.03 eV per atom and volumes by 1% on average. Its competing phases and elements may have used any of our builds. Put on one zero, their energies agreed within 0.13 meV per atom in nine of ten, but about one magnetic run in fifty ended in another state."}, "notes": ["A learned potential took the relaxation's first steps, and DFT finished it. No distortion of lower symmetry was looked for, except any that an order of spins or orbitals brings, so the crystal may be unstable against one.", "The hull is built from a list of measured and predicted phases of these elements, in the same method. Most of those were relaxed by a learned potential and then loosely by DFT, which in a few left the potential's cell as it was.", "The energies of the metals with a U, and of O₂, F₂ and Cl₂, each have a shift that is fitted to measured formation enthalpies.", "A label such as Sr1 counts that element's sites, in the structure's order.", "The formation energy is relative to fcc Sr (ferromagnetic in r²SCAN, unlike the real metal; the moments lower that metal by about 8 meV per Sr atom), Fe's fitted energy, hcp Ru and O₂'s fitted energy.", "The calculation leaves out spin–orbit coupling, which is strong on Ru, and can change or remove the moments, and with them the order and any gap.", "r²SCAN+U can choose the wrong magnetic order, or give one to a crystal that really has none."], "caution": "Some of these results are doubtful; see the notes after them.", "values": {"formation_energy_eV_per_atom": -2.47, "energy_above_hull_meV_per_atom": 73, "band_gap_eV": 0.89, "gap_is_direct": false, "least_direct_gap_eV": 0.93, "density_g_per_cm3": 5.51, "volume_Å3_per_atom": 14.75, "magnetic_order": "antiferromagnetic", "kind_of_order_is_decided_in_this_method": true, "net_moment_μB_per_formula_unit": 0.0, "dimensions_of_bonding": 3, "is_polar": false, "nearest_neighbours_Å": {"Fe–O": 1.85, "Ru–O": 1.9, "Sr–O": 2.47}, "neighbours": {"Sr1": "7 O at 2.48 to 2.71 Å", "Sr2": "8 O at 2.47 to 2.80 Å", "Fe": "5 O at 1.85 to 2.02 Å [FeO₅ square pyramid]", "Ru": "4 O (1 at 1.90, 1 at 1.91 and 2 at 2.10 Å) [RuO₄ square, uneven bonds]", "O1 and O3": "2 Fe at 1.85 to 1.92 Å (180° apart) and 4 Sr at 2.65 to 2.69 Å", "O2": "2 Ru at 1.90 Å (180° apart) and 4 Sr at 2.71 Å", "O4": "1 Ru at 1.91 Å, 1 Fe at 2.01 Å (Ru–O–Fe 169°) and 4 Sr (2 at 2.58 and 2 at 2.76 Å)", "O5": "1 Ru at 2.10 Å and 5 Sr at 2.47 to 2.70 Å", "O6": "1 Fe at 2.02 Å and 5 Sr at 2.48 to 2.80 Å"}, "shortest_distances_of_other_pairs_Å": {"Sr–Fe": 3.26, "Sr–Ru": 3.26, "Sr–Sr": 3.67, "Fe–Fe": 3.69, "Fe–Ru": 3.69, "Ru–Ru": 3.71}, "lowest_mixture_of_other_formulas": [{"formula": "Sr4FeRuO8", "space_group": "Cmmm", "share_of_atoms": 0.448, "formation_energy_eV_per_atom": -2.541, "structure_is_from": "the Materials Project"}, {"formula": "Sr3Fe2O6", "space_group": "I4/mmm", "share_of_atoms": 0.264, "formation_energy_eV_per_atom": -2.55, "structure_is_from": "the Materials Project"}, {"formula": "SrO", "space_group": "Fm-3m", "share_of_atoms": 0.24, "formation_energy_eV_per_atom": -3.05, "structure_is_from": "the Materials Project"}, {"formula": "Ru", "share_of_atoms": 0.048}], "energy_above_that_mixture_meV_per_atom": 73}, "structure": {"cell": {"a": 11.691, "b": 12.908, "c": 5.385, "beta": 114.85}, "sites": [["Sr", "8j", 0.1229, 0.347, 0.8687], ["Sr", "8j", 0.1262, 0.1456, 0.3725], ["Fe", "4i", 0.1243, 0, 0.8734], ["Ru", "4i", 0.3766, 0, 0.6308], ["O", "2a", 0, 0, 0], ["O", "2b", 0, 0.5, 0], ["O", "2c", 0, 0, 0.5], ["O", "4i", 0.2669, 0, 0.2491], ["O", "8j", 0.1235, 0.337, 0.3702], ["O", "8j", 0.1369, 0.1556, 0.8636]], "relaxed_in": "r²SCAN+U (U = 2.5 eV on Fe)", "before_relaxation": {"source": "a calculated one from the Alexandria database", "space_group": "C2/m", "cell": {"a": 11.847, "b": 13.031, "c": 5.437, "beta": 115.36}, "sites": [["Sr", "8j", 0.1232, 0.3455, 0.8651], ["Sr", "8j", 0.127, 0.1447, 0.3744], ["Fe", "4i", 0.1263, 0, 0.8759], ["Ru", "4i", 0.3806, 0, 0.6429], ["O", "2a", 0, 0, 0], ["O", "2b", 0, 0.5, 0], ["O", "2c", 0, 0, 0.5], ["O", "4i", 0.2688, 0, 0.2586], ["O", "8j", 0.1228, 0.3358, 0.3693], ["O", "8j", 0.1395, 0.1553, 0.8659]]}}, "notes_on_the_results": {"notes": ["Through its 7 O, Sr1 shares faces with 2 Sr, edges with 7 Sr, 1 Fe and 3 Ru, and corners with 6 Sr and 1 Fe. Through its 8 O, Sr2 shares faces with 4 Sr and 2 Fe, edges with 5 Sr, 1 Fe and 1 Ru, and corners with 7 Sr and 1 Ru. Through its 5 O, Fe shares faces with 4 Sr, edges with 4 Sr, and corners with 2 Sr, 2 Fe (Fe–O–Fe 180°) and 1 Ru. Through its 4 O, Ru shares edges with 8 Sr, and corners with 2 Sr, 1 Fe and 1 Ru (Ru–O–Ru 180°).", "No other structure of this formula was found to lie lower.", "Against the structure on which the magnetic orders were first compared, the lowest one's relaxation strains the crystal by up to 2.1% and shifts atoms by up to 0.06 Å.", "Occupations of the d shells' natural orbitals, out of 1 for each spin, with U = 2.5 eV on Fe: Fe, majority 1.00 × 3, 0.99, 0.98 and minority 0.29, 0.28, 0.13, 0.12 × 2.", "The band gap is indirect, from the zone-boundary point k = (1, 0, −0.5) to a point near k = (0.33, 0, −0.17). The least direct gap lies at a point near k = (0.33, 0, −0.2). Here k is in the reciprocal axes of the conventional cell.", "The crystal has moments on Ru, which has no U, and in our tests on such compounds the gap in r²SCAN+U was typically a third of HSE06's."]}, "run_times": {"relaxation_and_ground_state": ["The learned potential PET-OMat, first guess at the structure, which DFT may not use (25 atoms): 16 s on 4 vCPUs (AMD EPYC).", "r²SCAN+U single point, 36 runs: from 11 s (25 atoms, 36 k-points, spin-polarised) to 68 s (50 atoms, 45 k-points, spin-polarised, light settings) on 16 vCPUs (AMD EPYC), summing to 20 min.", "r²SCAN+U search for the lowest filling of the orbitals (25 atoms, 12 k-points, spin-polarised, light settings): 3.5 min on 4 vCPUs (AMD EPYC).", "r²SCAN+U relaxation, 4 runs (spin-polarised): from 46 s (25 atoms, 105 k-points, 5 steps) to 1.8 min (50 atoms, 36 k-points, 7 steps) on 16 vCPUs (AMD EPYC), summing to 4.7 min.", "r²SCAN+U single point, 2 runs (spin-polarised, light settings): 57 s (50 atoms, 40 k-points) and 59 s (25 atoms, 81 k-points) on 16 vCPUs (AMD EPYC).", "r²SCAN+U single point with band energies, 2 runs (25 atoms, 105 k-points, spin-polarised): 56 s (bands at 41 k-points) and 85 s (bands at 112 k-points) on 16 vCPUs.", "Together these used 7.9 vCPU-hours."]}}